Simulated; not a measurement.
{"formula": "Ni2PtGe", "space_group": "I4/mcm", "property": "plasma frequency and Fermi velocity", "method": {"name": "r²SCAN", "program": "The DFT code and BoltzTraP2 26.3.1", "known_error": "In our tests on 28 metals, its plasma frequencies missed the measured ones by 13% in the median and were mostly too high, most of all in the magnets Fe and FeSn, at 1.7 and 2.6 times the measured."}, "notes": ["BoltzTraP2 interpolated the bands from 180 irreducible k-points. The sums over the Fermi surface are at 300 K, without spin–orbit coupling. The plasma frequency is Drude's, unscreened. All electrons are taken to have one mean free path λ, which isn't calculated. Correlations that make electrons heavier are left out."], "values": {"plasma_frequency_eV": 1.9, "rms_fermi_velocity_1e5_m_per_s": 2.25, "resistivity_times_mean_free_path_1e-16_ohm_m2": 32.2, "lowest_plasma_frequency_eV": 1.82, "highest_plasma_frequency_eV": 1.94, "resistivity_times_mean_free_path_along_best_axis_1e-16_ohm_m2": 32.0, "resistivity_times_mean_free_path_along_worst_axis_1e-16_ohm_m2": 32.2}, "structure": {"cell": {"a": 5.203, "c": 7.424}, "sites": [["Ni", "8h", 0.2087, 0.7087, 0], ["Pt", "4a", 0, 0, 0.25], ["Ge", "4b", 0, 0.5, 0.25]], "relaxed_in": "r²SCAN", "starting_structure": "a calculated one, made by putting other elements into a structure from the Materials Project or the Crystallography Open Database and relaxing it with the learned potential PET-OMat"}, "ground_state": {"method": "r²SCAN", "program": "dft", "energy_above_hull_meV_per_atom": 9, "magnetic_order": "none"}, "notes_on_the_results": {"notes": ["The plasma frequency is 1.94 eV in the ab plane and 1.82 along c, with a root mean square of 1.90. On their own k-mesh, these sums have 0.34 states per eV and atom at the Fermi level.", "The resistivity times λ is 32.2 × 10⁻¹⁶ Ω m² in the ab plane and 32.0 along c, with a harmonic mean of 32.2."]}, "run_times": {"this_property": ["r²SCAN single point with band energies, 2 runs (8 atoms, 432 k-points): 11 s (bands at 75 k-points) and 15 s (bands at 180 k-points) on 4 vCPUs (AMD EPYC).", "r²SCAN single point with band energies (8 atoms, 432 k-points, bands at 320 k-points): 15 s on 16 vCPUs (AMD EPYC).", "BoltzTraP2, band interpolation and Boltzmann transport, 2 runs (8 atoms, 6 bands): 5 s (75 irreducible k-points) and 6 s (180 irreducible k-points) on 4 vCPUs (AMD EPYC).", "Together these used 6.5 vCPU-minutes."]}}